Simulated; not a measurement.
{"formula": "CuMg2V2O8", "space_group": "P2_1/c", "property": "surface energy and band edges", "of": {"face": "(0 0 1)", "termination": "O (out of VO), with O at 0.54 Å, V (out of VO) at 1.22 Å and Mg at 1.33 Å beneath it as cut"}, "method": {"name": "r²SCAN on a slab, with HSE06 for the band edges that are marked so", "program": "dft", "known_error": "Magnets with a gap are untested, and on ten faces of other crystals ionisation energies were on average 0.8 eV too low in r²SCAN and 0.4 eV off in HSE06, and up to 1.7 and 1.1 too low."}, "notes": ["The slab was started in the crystal's magnetic order, and no other was tried at the face.", "The band edges are the crystal's own, and leave out the face's states in the gap.", "The moments are sizes, for each element's outermost atoms, however deep those lie. Each is within a sphere whose radius is about 0.4 of its atom's shortest bond, so a change in that bond at the face changes the value by that alone.", "The cut isn't flat, but goes round some atoms.", "The cut breaks 11.6 Mg–O (2.04 to 2.22 Å) and 7.7 Cu–O (1.99 to 2.38 Å) bonds per nm², for the two new faces together.", "The slab's atoms weren't shaken in DFT, so any distortion that orders the orbitals at the face may have been missed. In our tests with a U on six faces whose ions have a choice of orbitals, shaking lowered two surface energies, by 12 and 23%.", "The slab is bare and stoichiometric. A learned potential (PET-OMat) chose its cut and starting positions, from which r²SCAN relaxed it, with its middle held. A reconstruction may have been missed.", "The remaining notes are on the crystal's structure and ground state.", "r²SCAN can choose the wrong magnetic order, or give one to a crystal that really has none."], "caution": "The crystal's structure or ground state is in some doubt; see the notes after the results.", "values": {"surface_energy_J_per_m2": 0.97, "ionisation_energy_eV": 7.98, "electron_affinity_eV": 6.6, "ionisation_energy_hse06_eV": 9.19, "electron_affinity_hse06_eV": 5.6, "gap_at_face_eV": 0.8, "filled_surface_states_above_valence_top_eV": 0.34, "empty_surface_states_below_conduction_bottom_eV": 0.24, "tensile_surface_stress_averaged_over_directions_N_per_m": -0.1, "outer_atoms_move_out_from_slab_middle_A": {"O": 0.16}, "moment_within_spheres_of_topmost_atoms_μB": {"Cu": 0.6}, "their_moment_within_spheres_in_the_crystal_μB": {"Cu": 0.67}}, "structure": {"cell": {"a": 6.388, "b": 8.12, "c": 6.162, "beta": 115.99}, "sites": [["Cu", "2a", 0, 0, 0], ["Mg", "4e", 0.2709, 0.2492, 0.3836], ["V", "4e", 0.2425, 0.6248, 0.1375], ["O", "4e", 0.0059, 0.2385, 0.0019], ["O", "4e", 0.225, 0.5025, 0.3571], ["O", "4e", 0.2461, 0.5029, 0.923], ["O", "4e", 0.4999, 0.2295, 0.2402]], "relaxed_in": "r²SCAN", "starting_structure": "a calculated one from the Materials Project", "slab": {"atoms": 78, "thickness_A": 16.6, "surface_cell": {"a": 6.39, "b": 8.12, "gamma": 90.0}}}, "ground_state": {"method": "r²SCAN", "program": "dft", "energy_above_hull_meV_per_atom": 8, "magnetic_order": "ferromagnetic", "kind_of_order_is_decided_in_this_method": false}, "notes_on_the_results": {"notes": ["The remaining notes are on the crystal's structure and ground state.", "The magnetic order is undecided, since the lowest states are too close to rank with confidence.", "Without a U, the gap in r²SCAN of a compound with moments on an open d shell can be several times too narrow."]}, "run_times": {"this_property": ["The learned potential PET-OMat, first guess at the structure, which DFT may not use (26 atoms): 9 s on 4 vCPUs (Intel Xeon).", "The learned potential PET-OMat, screening and relaxations of candidate slabs, 5 runs: from 1.7 min (at most 96 atoms, 1 face) to 13 min (at most 200 atoms, 7 faces) on 16 vCPUs (AMD EPYC), summing to 26 min.", "r²SCAN relaxation in a fixed cell, 6 runs (spin-polarised, cell with vacuum): from 48 s (52 atoms, 6 k-points, 6 steps) to 6.6 min (156 atoms, 9 k-points, 8 steps) on 16 vCPUs (AMD EPYC), summing to 15 min.", "r²SCAN single point, 16 runs (spin-polarised): from 14 s (26 atoms, 48 k-points) to 12 min (78 atoms, 81 k-points, cell with vacuum) on 16 vCPUs, summing to 34 min.", "r²SCAN single point with band energies, 3 runs (spin-polarised, cell with vacuum): from 2.9 min (78 atoms, 20 k-points, bands at 16 k-points) to 9.4 min (156 atoms, 12 k-points, bands at 14 k-points) on 16 vCPUs (AMD EPYC), summing to 15 min.", "r²SCAN single point with band energies (26 atoms, 32 k-points, bands at 1 k-point, spin-polarised): 26 s on 4 vCPUs (AMD EPYC).", "HSE06 single point with band energies (26 atoms, 32 k-points, bands at 3 k-points, spin-polarised): 70 s on 16 vCPUs (AMD EPYC).", "HSE06 single point, 3 runs (spin-polarised, cell with vacuum): from 3.1 min (52 atoms, 6 k-points) to 10 min (104 atoms, 4 k-points) on 16 vCPUs (AMD EPYC), summing to 17 min.", "Together these used 29 vCPU-hours.", "These runs were for 4 cuts of its faces together."]}}